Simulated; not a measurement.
{"formula": "NpP2ClO8", "space_group": "C2/m", "property": "magnetic ordering temperature, exchange couplings and magnons", "method": {"name": "r²SCAN fit to collinear orders' energies, with a classical Monte Carlo", "program": "The DFT code and UppASD 6.0.2", "known_error": "Our tests had too few crystals with such spins to give its error."}, "notes": ["These values belong to the calculated collinear order, which may well not be the real one, and another order would have others.", "The couplings are from the energies of collinear orders, with the relaxed crystal held. 10 runs were made, in cells of up to 24 atoms. The k-meshes have 48 to 50 points.", "The Curie–Weiss temperature is much rougher than an ordering temperature, and can have the wrong sign where couplings compete.", "With the same couplings, quantum spins S would have mean-field and Curie–Weiss temperatures (S + 1)/S times as large as these classical ones.", "The remaining notes are on the crystal's structure and ground state.", "A partly filled 5f shell has several states in r²SCAN, and a calculation can end in one that is up to 0.1 eV per atom above the lowest, with another gap and another ranking of the magnetic orders.", "The ground state's moments on neptunium are the spins alone, without the orbital moments that spin–orbit coupling brings. The real moments on neptunium, and their order, may be quite different, or they may vanish.", "r²SCAN puts the filled 5f levels of neptunium too high and the empty ones too low, so the real gap may be much wider than r²SCAN's, as it was by 1.5 to 2 eV in our tests of three dioxides.", "r²SCAN can choose the wrong magnetic order, or give one to a crystal that really has none."], "caution": "Some of these results are doubtful; see the notes after them.", "structure": {"cell": {"a": 9.463, "b": 5.674, "c": 7.773, "beta": 105.93}, "sites": [["Np", "2a", 0, 0, 0], ["P", "4i", 0.2926, 0, 0.7771], ["Cl", "2c", 0, 0, 0.5], ["O", "4i", 0.1832, 0, 0.8951], ["O", "4i", 0.2128, 0, 0.5787], ["O", "8j", 0.109, 0.2805, 0.1742]], "relaxed_in": "r²SCAN", "starting_structure": "a calculated one from the Alexandria database"}, "values": {"neel_temperature_K": null}, "ground_state": {"method": "r²SCAN", "program": "dft", "energy_above_hull_meV_per_atom": 106, "magnetic_order": "antiferromagnetic"}, "notes_on_the_results": {"notes": ["The fit is too poor for any of the figures below to be given as a value. Such a misfit comes from couplings of more than two spins, from orbitals that are filled differently in different orders, or from longer couplings than could be fitted.", "They are fitted to E = −Σ J e·e over pairs of unit vectors, so a positive J favours parallel spins. There are 4 couplings, out to 8.4 Å, which take in those of longer bonds. Of the couplings, 3 are too small to tell from none, and taken as none. The fit misses the energies by 4.2 meV per spin, where those energies span 9.5 meV per spin. The spins are Np 2.0 μB, by the orders' net moments. Spin–orbit coupling is left out, and the functional describes the f moments of Np badly, so what follows may be far from the truth.", "The chief couplings in meV, each with the first atom's number of such neighbours and how their spins lie: Np–Np +1.26 (4 at 5.52 Å, half opposed).", "All of one atom's couplings add up to: Np 0.00 meV. In such a sum each counts as positive where it favours this order. In the model, parallel spins lie 2.5 meV per spin below this order, with the structure held.", "Cooled in UppASD, the model ends in a spiral or canted state, 2.5 meV per spin below this order. In that state the Np–Np pairs at 5.52 Å that are opposed in this order have a mean cosine of +1.00. The gain is under twice what the fit misses its own energies by, so it doesn't show which state is really lower.", "In a classical Monte Carlo (UppASD) the cooled state orders at 8.2 K, against 20 K in mean field. That state isn't the collinear order that was calculated. In one direction its order has next to no stiffness, since its layers or chains are hardly coupled or since couplings cancel, and a lone layer or chain of such spins never quite orders. So the Monte Carlo's figure is only an estimate: the temperature at which the order spreads across the finite sample that was simulated, or across one of its layers. Whether and where the real crystal orders would depend on its anisotropy and on quantum fluctuations, which are left out. The Curie–Weiss temperature is +20 K for these classical spins.", "The remaining notes are on the crystal's structure and ground state.", "Relaxing the crystal in its magnetic order failed or led to another order, so its structure is not its own minimum."]}, "run_times": {"this_property": ["r²SCAN single point, 10 runs (24 atoms, spin-polarised): from 48 s to 5.4 min (both of those: 48 k-points) on 16 vCPUs (Intel Xeon), summing to 20 min.", "UppASD, classical Heisenberg Monte Carlo temperature scan with the model's ground state (2 spins and 4 couplings per cell, supercells of some thousands of spins): 2.7 min on 16 vCPUs (AMD EPYC).", "Together these used 6.1 vCPU-hours."]}}